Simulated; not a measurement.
{"formula": "Ba2PdAg3Sn4", "space_group": "P-4m2", "property": "relaxed structure and formation energy", "method": {"name": "r²SCAN", "program": "dft", "known_error": "On alloys and other crystals with few anions or none in our tests, it missed measured formation enthalpies by 0.05 eV per atom and volumes by 1.5% on average. Its competing phases and elements may have used any of our builds. Put on one zero, their energies agreed within 0.13 meV per atom in nine of ten, but about one magnetic run in fifty ended in another state."}, "notes": ["A learned potential took the relaxation's first steps, and DFT finished it. No distortion of lower symmetry was looked for, except any that an order of spins or orbitals brings, so the crystal may be unstable against one.", "The values with spin–orbit coupling rest on a further run, with no atom moved. All the others leave it out.", "The hull is built from a list of measured and predicted phases of these elements, in the same method. Most of those were relaxed by a learned potential and then loosely by DFT, which in a few left the potential's cell as it was.", "In our tests the cohesive energies of 22 transition metals missed by 0.4 eV per atom on average, and a compound carries its elements' errors in proportion.", "The states at the Fermi level are averaged over about 0.1 eV.", "A label such as Ag1 counts that element's sites, in the structure's order.", "The formation energy is relative to bcc Ba, fcc Pd (ferromagnetic in r²SCAN, unlike the real metal; the moments lower that metal by about 10 meV per Pd atom), fcc Ag and grey Sn.", "Our list of phases has no other structure of this formula, so none was compared.", "r²SCAN puts grey tin, the reference for Sn, about 0.1 eV per atom too far below white tin, the metal (against the real difference in Mehl et al., arXiv:2010.07168). So a metal's formation energy can be about 0.1 eV too high for each Sn atom, as our fit to measured intermetallics also finds, with a wide scatter. That changes its energy above the hull only where elemental Sn is a competing phase."], "values": {"formation_energy_eV_per_atom": -0.479, "energy_above_hull_meV_per_atom": 38, "cohesive_energy_eV_per_atom": 3.46, "band_gap_eV": 0.0, "states_at_fermi_level_per_eV_per_atom": 0.5, "unenhanced_sommerfeld_coefficient_mJ_per_K2_per_mol_of_atoms": 1.17, "density_g_per_cm3": 7.44, "volume_Å3_per_atom": 26.34, "magnetic_order": "none", "formation_energy_with_spin_orbit_eV_per_atom": -0.478, "band_gap_with_spin_orbit_eV": 0.0, "states_at_fermi_level_with_spin_orbit_per_eV_per_atom": 0.5, "dimensions_of_bonding": 3, "is_polar": false, "nearest_neighbours_Å": {"Ag–Sn": 2.74, "Pd–Sn": 2.74, "Ba–Pd": 3.66}, "neighbours": {"Ba": "2 Pd at 3.66 Å, 6 Ag (2 at 3.66 and 4 at 3.67 Å) and 8 Sn (4 at 3.71 and 4 at 3.78 Å) [1 more Sn at 4.05 Å]", "Pd": "4 Sn at 2.74 Å, 4 Ag at 3.41 Å and 4 Ba at 3.66 Å", "Ag1": "4 Sn at 2.74 Å, 4 Pd at 3.41 Å and 4 Ba at 3.66 Å", "Ag2": "5 Sn (1 at 2.80 and 4 at 2.87 Å) and 4 Ba at 3.67 Å", "Sn1 and Sn2": "4 Ag at 2.87 Å, 4 Sn at 3.41 Å and 4 Ba at 3.78 Å [distorted cuboctahedron]", "Sn3": "2 Pd at 2.74 Å, 3 Ag (2 at 2.74 and 1 at 2.80 Å) and 4 Ba at 3.71 Å [1 more Ba at 4.05 Å]"}, "lowest_mixture_of_other_formulas": [{"formula": "Ba2AgSn3", "space_group": "Fddd", "share_of_atoms": 0.3, "formation_energy_eV_per_atom": -0.662, "structure_is_by_analogy": true}, {"formula": "BaPdSn3", "space_group": "I4mm", "share_of_atoms": 0.25, "formation_energy_eV_per_atom": -0.674, "structure_is_from": "the Materials Project"}, {"formula": "Ag", "share_of_atoms": 0.25}, {"formula": "BaPdSn2", "space_group": "Cmcm", "share_of_atoms": 0.2, "formation_energy_eV_per_atom": -0.748, "structure_is_by_analogy": true}], "energy_above_that_mixture_meV_per_atom": 38}, "structure": {"cell": {"a": 4.823, "c": 11.322}, "sites": [["Ba", "2g", 0, 0.5, 0.243], ["Pd", "1a", 0, 0, 0], ["Ag", "1b", 0.5, 0.5, 0], ["Ag", "2g", 0, 0.5, 0.6376], ["Sn", "1c", 0.5, 0.5, 0.5], ["Sn", "1d", 0, 0, 0.5], ["Sn", "2g", 0, 0.5, 0.8851]], "relaxed_in": "r²SCAN", "before_relaxation": {"source": "a calculated one from the Alexandria database", "space_group": "P-4m2", "cell": {"a": 4.87, "c": 11.37}, "sites": [["Ba", "2g", 0, 0.5, 0.2415], ["Pd", "1a", 0, 0, 0], ["Ag", "1b", 0.5, 0.5, 0], ["Ag", "2g", 0, 0.5, 0.6379], ["Sn", "1c", 0.5, 0.5, 0.5], ["Sn", "1d", 0, 0, 0.5], ["Sn", "2g", 0, 0.5, 0.8855]]}}, "notes_on_the_results": {"notes": ["No lower state came from starting with parallel spins."]}, "run_times": {"relaxation_and_ground_state": ["The learned potential PET-MAD, first guess at the structure, which DFT may not use (10 atoms): 14 s on 4 vCPUs (AMD EPYC).", "r²SCAN single point, 5 runs (10 atoms): from 14 s (128 k-points, light settings) to 27 s (300 k-points) on 4 vCPUs (AMD EPYC), summing to 99 s.", "r²SCAN relaxation, 2 runs (10 atoms): 11 s (144 k-points, 4 steps) and 17 s (300 k-points, 5 steps) on 16 vCPUs (AMD EPYC).", "r²SCAN single point with band energies (10 atoms, 192 k-points, bands at 104 k-points): 16 s on 16 vCPUs (AMD EPYC).", "r²SCAN single point with density of states (10 atoms, 72 k-points, 576-point k-mesh for the density of states): 31 s on 4 vCPUs (AMD EPYC).", "r²SCAN+SOC single point with density of states (10 atoms, 72 k-points, 576-point k-mesh for the density of states): 37 s on 16 vCPUs (AMD EPYC).", "Together these used 31 vCPU-minutes."]}}